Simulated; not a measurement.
{"property": "capture of carriers at a defect's level", "host": "zinc-blende AlAs", "formula": "AlAs", "space_group": "F-43m", "defect": "a vacancy of As", "symbol": "v_As", "level": "(0/-1)", "series": ["Capture at the levels of v_As in zinc-blende AlAs", "Capture at the (0/-1) level of v_As in zinc-blende AlAs, alone and with a neighbouring defect", "Capture at the (0/-1) level of defects on a site of As in zinc-blende AlAs", "Capture at the (0/-1) level of a vacancy on an anion's site, in several hosts"], "method": "Every value is calculated by DFT, and not measured, in our plane-wave PAW DFT code. Each is under its method's name: the screened hybrid HSE06; DD-r²SCAN, which is r²SCAN with a share of 1/ε∞ = 0.121 of unscreened exact exchange; the middle-range hybrid HISS; or plain r²SCAN, whose gap is too narrow. The cell has 216 sites, on r²SCAN's lattice, with a shifted 2×2×2 k-mesh and smooth cutoffs centred on 300 eV (HSE06 and HISS) and 360 eV (DD-r²SCAN and r²SCAN). The defect's runs and the band edges take large frozen cores for As. Each charge's start came from a search of many sites, shapes and spins in r²SCAN and HSE06, on an earlier build. HSE06 relaxed those starts. To find two states that a downhill path joins, one charge's structure is then given the other charge and relaxed. Each method relaxed both states at those spins, and followed each along the line through the minima, with closed shells kept unpolarised. Lower electronic states were searched for at both minima's structures, and not at the other points. The points take a looser SCF tolerance than the default, which moved a test's energy by under 0.2 meV. Where the carrier leaves its orbital on the defect, the difference of the two curves is extended as a straight line. Levels have Kumagai and Oba's correction (Phys. Rev. B 89, 195205), and count from that method's own band edges. The ions beyond the cell are added, as a second vibration that a point charge displaces, to the relaxation energies, Huang–Rhys factors, light, barriers and cross-sections. Cross-sections follow Alkauskas, Yan and Van de Walle (Phys. Rev. B 90, 075202), on each method's anharmonic curves. All take HSE06's electron–phonon coupling with the bands within 26 meV of the edge, uncorrected for the cell's charge, and a point charge's Sommerfeld factor at HSE06's harmonic mean mass. That analysis is by our own code. There is no spin–orbit coupling, dispersion term, vibrational entropy or narrowing of the gap by vibrations.", "lab_check": {"result": "This kind missed most of the marks that were set before it was compared with measurements. Only its levels passed. The figures are HSE06's, mostly for Si, Ge and GaN, and no gate oxide or silicon nitride was checked.", "levels": "Passed in HSE06 and DD-r²SCAN, and missed in the other two. 55 of 57 were found, and missed by 0.13 eV on average (10% of the gap), and by up to 0.67. DD-r²SCAN's missed by 0.13, HISS's by 0.18 and r²SCAN's by 0.28. Differences within a host missed by 0.14 eV, which is 90% of their mean size, though those over 0.2 eV had the right sign in 93% of pairs. The only three in oxides (Ga₂O₃ and ZnO) were all about 0.4 eV too shallow (34 to 71% of their depth). HSE06's gaps of GaN and AlN are 8% too narrow, and the other hybrids' 5 to 16% too wide. Oxides' gaps may be further off.", "relaxation_energies": "Missed. 20 were too large by 0.17 eV on average (53% of the measured mean), as an offset and not a factor, and the other hybrids' were larger still. In GaN about 0.07 eV of that comes from how the measured ones are defined. Changes within a host were good to 28%, and those over 0.1 eV had the right sign in 96% of pairs. Ten phonon energies were 37% too low, largely as they leave out the ions beyond the cell.", "light": "Missed. All 16 energies were too low, by 0.45 eV on average (17%; DD-r²SCAN's missed by 12% and HISS's by 11%) and by up to 1.3 in ZnO, though changes over 0.2 eV within a host all had the right sign. Ten widths in GaN were within 11% on average, but their order was unreliable.", "cross_sections": "Missed badly. 30 of 44 got a value. The 16 that release under three times their relaxation energy were off by a median factor of 10, and by up to 10⁵. The other 14 were off by a median factor of about 6,000, and by up to 10¹⁰ or more, nearly all too low, as were all 7 at attractive centres.", "barriers": "Missed. The cross-sections' own had a value for only 11, which missed by 0.02 eV on average, or as much as their size. Of the 16 classical barriers on the curves, 8 were under 0.1 eV, and the rest were 0.12 to 2.3 eV. So a high barrier or a small cross-section here doesn't show that the real capture is slow."}, "known_error": "A random sample, of 69 levels of 25 defects, was repeated in HSE06 in a cell about twice as large, at one k-point. In gaps over 2 eV the levels moved by 0.3% of the gap on average, the relaxation energies by 1.5% of their mean and the barriers by 5% of theirs. In narrower gaps those were 1.3%, 7% and 27%, the last mostly in a few cases. Cross-sections typically moved under twofold, but at worst by over 10⁵ (in Ge). By the later, fuller set of those repeats, about one in nine distances between the minima, and one in seven Huang–Rhys factors, moved by 10% or more. Searching 26 crossings in all coordinates changed their barriers by about 20% of their mean, and lowered 5 by over 0.1 eV. In a small cell, VASP's HSE06 repeated 172 sums of the two relaxation energies to 0.3% of their mean in the wider gaps, and to 0.5% in the narrower. In one more it ended in another electronic state, and was 55% higher. A barrier that rests on an extended curve is rough. Searching 61 defects again, with three times the random moves, found a lower state at 7 of their 183 stable charges (4%).", "definitions": "Q is the mass-weighted distance along the straight line from the higher charge's minimum (x = 0) to the lower's (x = 1). A charge's relaxation energy is its energy at the other's structure above its own minimum. Its phonon energy is from the cell's curvature along Q about that minimum, and its Huang–Rhys factor counts the phonons in its relaxation. A barrier on the curves is the least classical energy at which the two states meet, with the carrier at its band's edge. Tunnelling or a crossing off the line can make a real activation energy far lower, and a repulsive centre's field adds to it. Marcus's is (released − λ)²/4λ, for the mean relaxation energy λ, where the two are within twofold. A capture is inverted if it releases more than the final charge's relaxation energy. Light's energies are vertical ones, between the level and that band's edge. They're given where they lie in the gap and both charges keep the carrier on the defect, and don't show that it glows. A width is at half height, for a Gaussian. It takes one vibration along the line for all those in the cell, and so is narrower than they would give wherever soft and stiff ones both take part. A cross-section is for direct capture by many phonons alone, into one final structure, and is the coefficient over √(3kT/m), with the density-of-states mass. It leaves out capture through excited or hydrogen-like states, other vibrations, Auger capture and light, so a real one can be far larger. The carrier is taken to be in its band, though many oxides trap holes by themselves. A host's atom between the sites, with an empty site beside it, has sometimes just swung aside by about 1 Å, with its bonds whole. A small v is a vacancy.", "notes_with_values_in_HSE06_unless_they_name_another_method": ["Some of these results are doubtful; see the notes after them."], "band_gap_eV": {"HSE06": 2.08, "DD-r²SCAN": 2.35, "HISS": 2.38, "r²SCAN": 1.81}, "level_above_valence_band_eV": {"HSE06": 1.2, "DD-r²SCAN": 1.42, "HISS": 1.5, "r²SCAN": 1.1}, "distance_between_the_minima_u½Å": {"HSE06": 3.68, "DD-r²SCAN": 3.88, "HISS": 3.93, "r²SCAN": 3.82}, "longest_move_of_an_atom_Å": {"HSE06": 0.24, "DD-r²SCAN": 0.26, "HISS": 0.26, "r²SCAN": 0.25}, "part_of_each_relaxation_energy_from_ions_beyond_the_cell_eV": 0.03, "states": [{"charge": 0, "net_spin_μB": 1, "structure_in_HSE06": "A 4-fold site of As is empty.", "relaxation_energy_eV": {"HSE06": 0.46, "DD-r²SCAN": 0.52, "HISS": 0.57, "r²SCAN": 0.47}, "phonon_energy_meV": {"HSE06": 16, "DD-r²SCAN": 16, "HISS": 16, "r²SCAN": 15}, "Huang_Rhys_factor": {"HSE06": 29.0, "DD-r²SCAN": 32.0, "HISS": 34.0, "r²SCAN": 29.0}}, {"charge": -1, "net_spin_μB": 0, "structure_in_HSE06": "A 4-fold site of As is empty. Of the host's other atoms, these have drawn together: Al–Al from 4.02 to 2.85 Å and Al–Al from 4.02 to 2.85 Å.", "relaxation_energy_eV": {"HSE06": 0.56, "DD-r²SCAN": 0.61, "HISS": 0.64, "r²SCAN": 0.56}, "phonon_energy_meV": {"HSE06": 21, "DD-r²SCAN": 21, "HISS": 22, "r²SCAN": 21}, "Huang_Rhys_factor": {"HSE06": 25.0, "DD-r²SCAN": 28.0, "HISS": 29.0, "r²SCAN": 26.0}}], "electron_capture": {"reaction": "v_As(0) + e⁻ → v_As(-1)", "centre": "neutral", "energy_released_eV": {"HSE06": 0.88, "DD-r²SCAN": 0.92, "HISS": 0.88, "r²SCAN": 0.71}, "barrier_rests_on_an_extended_curve_in": "r²SCAN", "barrier_on_the_curves_eV": {"HSE06": 0.05, "DD-r²SCAN": 0.05, "HISS": 0.03, "r²SCAN": 0.01}, "Marcus's_barrier_eV": {"HSE06": 0.07, "DD-r²SCAN": 0.06, "HISS": 0.03, "r²SCAN": 0.02}, "emitted_light_eV": {"HSE06": 0.32, "DD-r²SCAN": 0.32, "HISS": 0.24, "r²SCAN": 0.15}, "its_width_at_0_K_eV": {"HSE06": 0.23, "DD-r²SCAN": 0.23}, "absorbed_light_that_frees_the_carrier_eV": {"HSE06": 1.34, "DD-r²SCAN": 1.45, "HISS": 1.45, "r²SCAN": 1.18}, "doubts_on_the_cross_section": "The coupling along the line is very weak, as it is where symmetry forbids it, so other vibrations, or a band just past the edge, may carry the capture.", "direct_multiphonon_cross_section_at_300_K_cm²": {"HSE06": 3.6e-20, "DD-r²SCAN": 4.1e-20, "HISS": 8e-20, "r²SCAN": 1.2e-19}, "its_range_among_the_hybrids_in_decades": 0.3, "in_HSE06": {"coupling_eV_per_u½Å": 0.0, "coupling_taken_at": "v_As(-1)", "Sommerfeld_factor_at_300_K": 1.0, "coefficient_at_300_K_cm³_per_s": 7.1e-13, "cross_section_cm²": {"150 K": 1.7e-20, "450 K": 4.5e-20}, "its_activation_energy_near_300_K_eV": 0.02}}, "hole_capture": {"reaction": "v_As(-1) + h⁺ → v_As(0)", "centre": "attractive", "energy_released_eV": {"HSE06": 1.2, "DD-r²SCAN": 1.42, "HISS": 1.5, "r²SCAN": 1.1}, "barrier_rests_on_an_extended_curve_in": "HSE06, DD-r²SCAN, HISS and r²SCAN", "barrier_on_the_curves_eV": {"DD-r²SCAN": "0.7 to 1.1, by where the extension begins"}, "Marcus's_barrier_eV": {"HSE06": 0.24, "DD-r²SCAN": 0.33, "HISS": 0.33, "r²SCAN": 0.17}, "emitted_light_eV": {"HSE06": 0.74, "DD-r²SCAN": 0.9, "HISS": 0.92, "r²SCAN": 0.63}, "its_width_at_0_K_eV": {"HSE06": 0.21, "DD-r²SCAN": 0.22, "HISS": 0.24, "r²SCAN": 0.2}, "absorbed_light_that_frees_the_carrier_eV": {"HSE06": 1.76, "DD-r²SCAN": 2.03, "HISS": 2.14, "r²SCAN": 1.66}, "doubts_on_the_cross_section": "An attractive centre often captures much faster through its hydrogen-like states.", "direct_multiphonon_cross_section_at_300_K_cm²": {"HSE06": 1.5e-20, "HISS": 5.1e-22, "r²SCAN": 5.9e-18}, "its_range_among_the_hybrids_in_decades": 1.5, "in_HSE06": {"coupling_eV_per_u½Å": 0.012, "coupling_taken_at": "v_As(0)", "Sommerfeld_factor_at_300_K": 8.0, "coefficient_at_300_K_cm³_per_s": 1.8e-13, "cross_section_cm²": {"150 K": 5.6e-22, "450 K": 2e-19}, "its_activation_energy_near_300_K_eV": 0.16}}, "agreement_between_methods": {"the_level_lies": {"in the gap's upper half": "HSE06, DD-r²SCAN, HISS and r²SCAN"}, "the_lower_barrier_on_the_curves_is": {"the electron's": "HSE06, HISS and r²SCAN"}, "the_electron's_capture_is": {"inverted": "HSE06, DD-r²SCAN, HISS and r²SCAN"}, "the_hole's_capture_is": {"inverted": "HSE06, DD-r²SCAN, HISS and r²SCAN"}, "range_of_λ_among_the_hybrids_as_percent_of_its_mean": 17}, "atoms_in_HSE06": {"orbital_that_takes_the_carrier": "By Löwdin's projections at x = 0.5 and one k-point, which can make like atoms differ, it has 15% on Al4 (mostly p), 14% on Al1 (mostly p), 14% on Al3 (mostly p) and 14% on Al2 (mostly p), and 5% on the half of the atoms that is furthest from the defect.", "bonds_and_near_distances_that_change_most_Å_from_0_to_-1": ["Al4–Al2 3.300 → 2.854", "Al1–Al3 3.298 → 2.853", "As3–Al3 2.559 → 2.680", "Al4–As4 2.558 → 2.679", "Al2–As2 2.559 → 2.680", "Al1–As1 2.560 → 2.679", "Al4–Al3 3.707 → 3.655", "Al2–Al3 3.704 → 3.655", "Al1–Al4 3.703 → 3.659"], "shortest_distances_between_a_vacancy's_neighbours_Å": ["Al–Al 3.30 → 2.85 (4.02 in the perfect crystal)", "Al–Al 3.30 → 2.85 (4.02 in the perfect crystal)", "Al–Al 3.70 → 3.65 (4.02 in the perfect crystal)", "Al–Al 3.70 → 3.66 (4.02 in the perfect crystal)", "Al–Al 3.71 → 3.65 (4.02 in the perfect crystal)", "Al–Al 3.70 → 3.66 (4.02 in the perfect crystal)"], "columns": "atom | place at x = 0, in Å from the defect's middle | move to x = 1, in Å | moments at x = 0 and 1, in μB | Bader charges likewise", "nearest_atoms": ["Al1 | 1.44 -1.17 1.16 | 0.09 0.15 -0.15 | 0.14 0.00 | 1.49 1.36", "Al2 | -1.44 -1.17 -1.17 | -0.09 0.16 0.16 | 0.14 0.00 | 1.49 1.36", "Al3 | 1.44 1.17 -1.17 | 0.09 -0.16 0.16 | 0.14 0.00 | 1.49 1.36", "Al4 | -1.44 1.17 1.17 | -0.09 -0.16 -0.16 | 0.14 0.00 | 1.49 1.36", "As1 | 0.05 -2.69 2.69 | 0.04 0.08 -0.08 | 0.00 0.00 | -2.02 -1.99", "As2 | -0.05 -2.69 -2.69 | -0.04 0.08 0.08 | 0.00 0.00 | -2.02 -1.99", "As3 | 0.05 2.69 -2.69 | 0.04 -0.08 0.08 | 0.00 0.00 | -2.02 -1.99", "As4 | -0.05 2.69 2.69 | -0.04 -0.08 -0.08 | 0.00 0.00 | -2.02 -1.99"]}, "curves_in_HSE06": {"columns": "x | Q in u½Å | the cell's energy in eV above its own minimum, of v_As(0) | of v_As(-1). Brackets mark a point that the curve leaves out, as one charge's electrons are changing their state there or before it, and a dash one that wasn't obtained.", "points": ["-2.89 | -10.65 | (2.616) | –", "-2.51 | -9.25 | (1.794) | –", "-1.27 | -4.67 | (0.484) | (1.727)", "-0.59 | -2.17 | 0.131 | 1.137", "0.00 | 0.00 | 0.000 | 0.529", "0.25 | 0.92 | 0.025 | 0.320", "0.50 | 1.84 | 0.102 | 0.154", "0.75 | 2.76 | 0.236 | 0.042", "1.00 | 3.68 | 0.434 | 0.000", "1.47 | 5.40 | 1.007 | 0.190", "1.81 | 6.65 | (1.635) | 0.650", "2.12 | 7.81 | (2.507) | 1.454", "2.42 | 8.90 | – | 2.663"]}, "host_crystal": {"primitive_cell_Å": ["2.8394 -2.8394 0.0000", "-2.8394 0.0000 -2.8393", "2.8394 2.8394 0.0000"], "supercell_matrix": [[-3, -6, -3], [-3, 0, 3], [-3, 0, -3]], "nearest_image_Å": 17, "means_over_directions_in_r²SCAN": {"optical_permittivity": 8.26, "static_permittivity": 10.3, "mean_longitudinal_optical_phonon_meV": 49}, "masses_of_one_band_and_valley_in_HSE06": {"electron": {"density_of_states": 0.35, "harmonic_mean": 0.31}, "hole": {"density_of_states": 0.94, "harmonic_mean": 0.25}}}, "notes_on_the_results": {"notes_with_values_in_HSE06_unless_they_name_another_method": ["v_As(0) is never the lowest charge (a negative U), by at least 0.09 eV: +1 and -1 are equal at 1.29 eV from the valence band's edge."]}, "run_times": ["HSE06 relaxation and search for lower electronic states in our DFT code, 3 runs (215 atoms): 25 to 36 s each on one H100.", "HSE06 in our DFT code: both charges' relaxations, the points of both curves, and the searches for lower electronic states (215 atoms): 276 s on one H100.", "HSE06 relaxation of the perfect supercell, and band edges in the primitive cell, in our DFT code (216 atoms): 13 s on one H100.", "HSE06 electron–phonon couplings with the band edges in our DFT code (215 atoms): 166 s on one H100.", "DD-r²SCAN in our DFT code: both charges' relaxations, the points of both curves, and the searches for lower electronic states (215 atoms): 754 s on one H100.", "DD-r²SCAN relaxation of the perfect supercell, and band edges in the primitive cell, in our DFT code (216 atoms): 24 s on one H100.", "HISS in our DFT code: both charges' relaxations, the points of both curves, and the searches for lower electronic states (215 atoms): 353 s on one H100.", "HISS relaxation of the perfect supercell, and band edges in the primitive cell, in our DFT code (216 atoms): 28 s on one H100.", "r²SCAN in our DFT code: both charges' relaxations, the points of both curves, and the searches for lower electronic states (215 atoms): 4,324 s on 32 vCPUs (AMD EPYC 9755).", "r²SCAN relaxation of the perfect supercell, and band edges in the primitive cell, in our DFT code (216 atoms): 75 s on 32 vCPUs (Intel Xeon)."]}